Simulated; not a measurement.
{"formula": "Sc6WO12", "space_group": "R-3", "property": "point defect", "of": {"defect": "Cl on O's site", "site": ["O", "18f", 0.0243, 0.1848, 0.8796]}, "method": {"name": "r²SCAN supercell at one k-point, searched from several starting structures in PBEsol, relaxed in VASP, given its energies by single points in our DFT code, corrected for its size, and set against HSE06's band edges", "program": "VASP 6.6.1 for the supercells' structures, with our DFT code for their energies, our DFT code for the band edges and the permittivity, and pydefect 0.10.1 for the correction", "known_error": "Twenty donors' levels were 0.15 eV from measured ones on average, but the seven deeper than 0.1 eV were 0.4 off and the worst 1.4; formation energies were 0.5 eV off for Schottky and Frenkel pairs, nearly all in halides, and a like calculation of neutral oxygen vacancies was 0.8 eV off. All those tests but the oxygen vacancies' had VASP's energies for the supercells, and not our DFT code's. The cells weren't relaxed again in our DFT code, which would usually change the energies only slightly. A capture's relaxation and emission peak are more sensitive to that."}, "notes": ["Charges from +1 to −1 were calculated, in a supercell of 114 atoms whose images lie 11.1 Å apart. There, at one mean-value k-point, away from Γ, VASP relaxed nine defect structures with PBEsol, and then, with r²SCAN, the best at each charge that the defect held. A relaxation stops, often at its first step in the second functional, once it is predicted to gain under 4 meV more in the first or 8 meV in the second, and that gain is counted. One that runs out of steps may have up to 50 meV left. The size correction (after Kumagai and Oba) uses a static permittivity of 23 to 34 by axis. Of two sites it is on the one that is lowest at a charge of +1, by 0.35 eV in PBEsol. Its other charges were started only there, and on another site its levels may differ.", "Only the nearest neighbours are listed, so longer bonds may be left out. In such a compound of W, HSE06's gap may be too wide as well as too narrow, and the levels' depths err with it. The edges' error also passes into the formation energies of charged states, and of those with a shallow or localised carrier.", "The remaining notes are on the crystal's structure and ground state.", "In a wide-gap oxide of Ti, V, Nb, Ta, Mo or W, the gap in r²SCAN is typically 0 to 15% below the measured edge of absorption, by our tests."], "caution": "Some of these results are doubtful; see the notes after them.", "values": {"host_band_gap_eV": 4.66, "stable_charges": [1, 0], "further_charges_may_be_stable": true, "transition_levels": [{"charges": "+1/0", "above_valence_band_eV": 3.67, "below_conduction_band_eV": 0.98, "kind": "electron localised at the defect"}], "formation_energy_with_fermi_level_at_valence_band_top_eV": {"+1": -1.37, "0": 2.3}, "formation_energy_with_fermi_level_in_mid_gap_eV": 0.96, "growth_for_these_energies": {"favours_the_defect": "most", "chemical_potentials_from_elements_at_0_K_eV": {"Cl": -1.71, "O": -3.16}, "in_equilibrium_with": ["elemental W", "solid ScOCl (structure by analogy)"]}, "unpaired_electrons": {"+1": 0, "0": 1}, "capture_of_a_carrier": {"charge_before": 0, "captures": "hole", "zero_phonon_line_eV": 3.67, "relaxation_energy_eV": 0.93, "mean_phonon_energy_meV": 78, "huang_rhys_factor": 11.9, "classical_barrier_to_nonradiative_capture_eV": 2.03, "emission_peak_if_radiative_eV": 2.74, "emission_width_at_300_K_eV": 0.67}}, "structure": {"cell": {"a": 9.242, "c": 8.728}, "sites": [["Sc", "18f", 0.0331, 0.2498, 0.639], ["W", "3a", 0, 0, 0], ["O", "18f", 0.0243, 0.1848, 0.8796], ["O", "18f", 0.0242, 0.2169, 0.3945]], "relaxed_in": "r²SCAN", "starting_structure": "a calculated one from the Materials Cloud three-dimensional crystals database, as copied in the data set Massive Atomic Diversity"}, "ground_state": {"method": "r²SCAN", "program": "our DFT code", "energy_above_hull_meV_per_atom": 0, "magnetic_order": "none"}, "notes_on_the_results": {"notes": ["Aligned by the mean electrostatic potential, HSE06's valence-band top lies 0.67 eV below r²SCAN's, and its conduction-band bottom 0.47 eV above r²SCAN's, whose gap is 3.52 eV with the supercell's settings. These values leave out spin–orbit coupling, which narrows the ground state's gap by 0.07 eV. Unless it is said below, a deep level stays put while those edges move, so its depth changes by that edge's shift.", "The formation energies and levels are from single points in our DFT code with r²SCAN, at the same k-point, on the structures that VASP relaxed: the perfect cell's and the defect's at a charge of +1, and also as the trapped electron distorts it. The elements' energies are our DFT code's too, as the chemical potentials are. The structures, the spins, the orbitals that decide which states count and the relaxation that follows a capture are VASP's. So are r²SCAN's own gap and band edges above, and the energy by which the perfect crystal traps a carrier, which therefore compares only roughly with the energies here.", "At the level (+1/0) the electron is localised on a single W (one with 1 Cl and 5 O neighbours). Its energy is taken from the orbital that it fills, in the distorted cell with that orbital empty, since r²SCAN would spread it out, and moves with the conduction-band bottom from r²SCAN to HSE06. It isn't known whether the defect can turn negative, since no starting structure put a second electron into the first one's distortion.", "At a charge of +1, it has 3 Sc at 2.41 to 2.67 Å, 1 W at 2.42 Å and 7 O at 2.71 to 2.88 Å, where O had 1 W at 1.92 Å, 3 Sc at 2.18 to 2.70 Å and 7 O at 2.64 to 2.96 Å. At a charge of 0 the defect has the localised electron. 69% of its orbital is on one W, with 19% in all on three O nearby. The W's 5 bonds to O, of 1.79 to 1.92 Å, lengthen by between 0.01 and 0.09 Å, and its bond to Cl, of 2.42 Å, shortens by 0.04 Å.", "At a charge of 0 the defect can capture a hole from the valence-band top, which frees 3.67 eV. The atoms then move, by 1.7 amu^½ Å in mass-weighted distance, and give 0.93 eV to phonons, so the emission peaks at 2.74 eV. Of that relaxation, 0.30 eV is the correction for the cell's size, mostly for the ions' polarisation beyond it. The motion and its forces are only those within the cell. By the forces that set off that motion, the phonons' mean energy is 78 meV, and so the Huang–Rhys factor is 12. That makes the band 0.63 eV wide at half its height in the cold, and 0.67 eV at 300 K. The two states' parabolas cross 2.0 eV up, which is the classical barrier to capture without light. Any error in HSE06's gap passes into these energies. Stiff modes rule the phonons' mean energy, so the Huang–Rhys factor is a lower bound. The hole is taken from its band's edge, though by this method it first traps itself in this crystal, by 0.60 eV, which would lower the zero-phonon line by as much. In our tests in GaN, this method's emission peaks were 0.15 to 0.9 eV too low.", "At a charge of −1 the extra electrons spread widely from each of the search's usual starting structures that settled in PBEsol, whose conduction band lies too low. So four distorted starting structures were relaxed again at a k-point where that band lies 0.06 eV higher. None gave a settled structure with those electrons localised in the gap. A DX centre isn't ruled out.", "By this method an electron also traps itself in the perfect crystal, by 0.81 eV, so no more than the rest of its depth binds it to the defect.", "Cl₂ and O₂ are taken as no richer than at 1000 K and 1 bar, and all else is at 0 K. With the Fermi level less than 1.37 eV above the valence-band top its energy is below zero, so it would form until it had pushed the Fermi level back."]}, "run_times": {"this_property": ["Our DFT code, HSE06 single point with band energies (19 atoms, 3×3×3 k-mesh, bands at 6 k-points): 71 s on 16 vCPUs (AMD EPYC).", "Our DFT code, r²SCAN single point with band energies, 2 runs (19 atoms, 100 k-points): 12 s (bands at 4 k-points) and 18 s (bands at 16 k-points) on 4 vCPUs.", "Our DFT code, r²SCAN DFPT Γ-point phonons, permittivity and Born charges with their ground state (19 atoms, 54 k-points, further k-points of its own for the field's response): 31 s on 16 vCPUs (AMD EPYC).", "pydefect, finite-size charge corrections, 17 runs: 2 to 6 s each on 4 vCPUs, summing to 51 s.", "Our DFT code, r²SCAN single point, 3 runs (114 atoms, 1 k-point): from 23 s to 58 s (charged cell) on 4 vCPUs (Intel Xeon), summing to 2.3 min.", "Its runs, timed or not, include those on the perfect crystal, and any on an element, but not those behind its hull of competing phases."]}}